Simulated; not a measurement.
{"formula": "Mn2P2O7", "space_group": "C2/m", "property": "relaxed structure and ground state", "method": {"name": "PBE+D3", "program": "dft", "in_general": "The crystal is relaxed with density functional theory in a plane-wave PAW code, using PBE+D3, with spin. That is PBE, a GGA functional, with the D3(BJ) correction for dispersion forces. DFT starts from a learned potential's guess (PET-MAD or PET-OMat) where that lies near the starting structure, and from the starting structure too where the guess goes far. A few collinear magnetic orders are tried wherever a moment survives, and the relaxation keeps the starting symmetry unless such an order lowers it. All this is at 0 K, for perfectly ordered crystals, without zero-point energy, spin–orbit coupling or a Hubbard U."}, "caution": "Some of these results are doubtful; see the notes after them.", "values": {"volume_Å3_per_atom": 11.52, "density_g_per_cm3": 3.72, "formation_energy_eV_per_atom": -2.022, "band_gap_eV": 2.5, "least_direct_gap_eV": 2.5, "magnetic_order": "antiferromagnetic", "net_spin_moment_μB_per_formula_unit": 0.0, "largest_atomic_spin_moment_μB": 4.12}, "structure": {"cell": {"a": 6.667, "b": 8.559, "c": 4.558, "beta": 102.91}, "sites": [["Mn", "4g", 0, 0.3085, 0], ["P", "4i", 0.2168, 0, 0.4076], ["O", "2c", 0, 0, 0.5], ["O", "4i", 0.3752, 0, 0.7091], ["O", "8j", 0.2254, 0.1491, 0.2233]], "relaxed_in": "PBE+D3", "starting_structure": "a calculated one from the Materials Project", "before_relaxation": {"space_group": "C2/m", "cell": {"a": 6.617, "b": 8.546, "c": 4.537, "beta": 102.53}, "sites": [["Mn", "4g", 0, 0.3089, 0], ["P", "4i", 0.2167, 0, 0.4089], ["O", "2c", 0, 0, 0.5], ["O", "4i", 0.3733, 0, 0.7079], ["O", "8j", 0.2259, 0.1477, 0.2252]]}}, "notes_on_the_results": {"notes": ["Relaxed Mn₂P₂O₇: space group C2/m, 11 atoms in the primitive cell, 11.52 Å³ per atom, 3.72 g/cm³", "Neighbours: Mn has 6 O (2 at 2.11, 2 at 2.15 and 2 at 2.31 Å). P has 4 O (1 at 1.53, 2 at 1.54 and 1 at 1.59 Å). O1 has 2 P at 1.59 Å (180° apart). O2 has 1 P at 1.53 Å and 2 Mn at 2.15 Å. O3 has 1 P at 1.54 Å and 2 Mn at 2.11 and 2.31 Å. The shortest Mn–Mn distance is 3.28 Å.", "Formation energy: −2.022 eV per atom, from antiferromagnetic γ-Mn (space group I4/mmm, not its usual form), black P (space group Cmce; measured enthalpies start from red P or else from white P, which lies higher) and O₂ molecules.", "D3's coefficients for Mn aren't steady in this crystal. As its lengths go from 85% to 102%, their change moves D3's energy by 68 meV per atom, by the program s-dftd3. In our tests of HSE06+D3, crystals in which it moved by over 8 meV per atom typically came out 2% larger in volume than in r²SCAN+rVV10, and others 3% smaller. So this cell and its energy may be false.", "Magnetism: antiferromagnetic, with no net moment. Spins are opposed in all of the Mn–Mn pairs at 3.28 Å and in all at 3.48 Å. The moments within atomic spheres, whose radii are about 0.4 of each atom's shortest bond and so grow with it, are Mn ±4.12 μB.", "This is the lowest state found from 12 collinear starts. On the structure relaxed from parallel spins, rougher runs with fewer k-points give the states these energies in meV per Mn, by the share of Mn–Mn pairs that are opposed: this order (all at 3.30 Å, all at 3.48 Å and all at 4.55 Å), −15.3; all at 3.30 Å, all at 3.48 Å and none at 4.55 Å, −12.6; all at 3.30 Å, none at 3.48 Å and none at 4.55 Å, −12.4; all at 3.30 Å, half at 3.48 Å and none at 4.55 Å, −9.7; parallel, 0. With each relaxed and with the full k-points, this state lies 15.8 meV per Mn below parallel spins. In the rougher runs, another order has nearly this one's energy, and a gap in PBE+D3 that is about 0.3 eV narrower. The list leaves out further states, from −9.4 up.", "Band gap (PBE+D3): 2.50 eV, direct. That is in the zone of the magnetic cell, which is twice as large as the crystal's primitive cell and folds its bands."], "on_the_method": {"caveats": ["D3's coefficients for Mn aren't steady in this crystal. As its lengths go from 85% to 102%, their change moves D3's energy by 68 meV per atom, by the program s-dftd3. In our tests of HSE06+D3, crystals in which it moved by over 8 meV per atom typically came out 2% larger in volume than in r²SCAN+rVV10, and others 3% smaller. So this cell and its energy may be false.", "D3's coefficients change steeply with this crystal's size, which may have given it a false cell, energy, modulus or magnetic order."]}}, "run_times": {"this_calculation": ["PBE+D3 single point, 16 runs (spin-polarised): from 4 s (11 atoms, 48 k-points, light settings) to 21 s (11 atoms, 324 k-points) on 4 vCPUs, summing to 2.1 min.", "PBE+D3 single point (22 atoms, 180 k-points, spin-polarised): 13 s on 16 vCPUs (Intel Xeon).", "PBE+D3 relaxation (11 atoms, 80 k-points, spin-polarised, 6 steps): 8 s on 4 vCPUs (AMD EPYC).", "PBE+D3 relaxation (22 atoms, 180 k-points, spin-polarised, 5 steps): 18 s on 16 vCPUs (Intel Xeon).", "PBE+D3 single point with band energies, 2 runs (22 atoms, 180 k-points, spin-polarised): 14 s (bands at 5 k-points) and 27 s (bands at 75 k-points) on 16 vCPUs (Intel Xeon).", "s-dftd3, D3 dispersion energies at several volumes (11 atoms): 1 s on 4 vCPUs (AMD EPYC).", "Together these used 28 vCPU-minutes."]}}